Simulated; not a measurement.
{"formula": "TlBa2Cr2F11", "space_group": "I4/mmm", "property": "orbital make-up of the electronic states", "method": {"name": "r²SCAN+U (U = 1 eV on Cr), with Löwdin's projections of the states", "program": "our DFT code", "known_error": "In our tests on eleven compounds of Cr to Ni, VASP's U, which acts on other orbitals than our DFT code's, gave the d states 1 to 9 points more of the valence edge, in one made the lowest empty state another band's, and moved the d states' centre up by up to 0.4 eV and the anion's p down by up to 0.6 in the five where those were compared, while another choice of orbitals often changes a share by 10 to 60% of itself."}, "notes": ["Our DFT code projects the states on free atoms' orbitals, made orthogonal by Löwdin's method, and our own script averages over energy, so counts and shares are approximate.", "A shell's centre is the mean energy of the middle 80% of its filled states, over all its element's atoms, and its marks are the means around their 10% and 90% points. Its count includes its share of the bonds, so a formally empty shell has one too.", "What a shell has below the lowest energy that is counted, as in the 2s bands of N, O and F, is left out, so its count can be short.", "Energies are from the valence-band top, and states are counted down to −12 eV, or −17 for Tl 6s and Ba 5p. A shell may have gaps between its marks, so its centre is a mean and needn't be a level. Weight in a distant band can pull a mark far out, and the centre too.", "The U lowers the filled states of the shell that it acts on and raises the empty ones, so these figures depend on its size.", "The shares of the highest filled and the lowest empty state are means over any states that are degenerate with them. Those within 0.3 eV can differ, since a flatter band nearby can outweigh that state.", "The rest of the states lies in shells that aren't named, such as most elements' outer s, or in no orbital, as between the atoms. Most metals' empty p shells aren't projected on, so their neighbours' counts and shares take in part of that weight.", "The empty d shell of Ba is projected on for the shares, and not for the counts.", "The d shell of Ba is wide enough to take in part of the neighbours' states, so its weight in the filled states can be too high.", "These states are calculated without spin–orbit coupling, which would split Ba 5p and Tl 6p.", "The remaining notes are on the crystal's structure and ground state.", "In our tests on five chlorides and bromides, the gap in r²SCAN with a U was up to 1.5 eV too narrow. We have tested no fluoride, whose gap may be several eV too narrow.", "r²SCAN+U can choose the wrong magnetic order, or give one to a crystal that really has none."], "structure": {"cell": {"a": 5.916, "c": 15.27}, "sites": [["Tl", "2a", 0, 0, 0], ["Ba", "4d", 0, 0.5, 0.25], ["Cr", "4e", 0, 0, 0.376], ["F", "2b", 0, 0, 0.5], ["F", "4e", 0, 0, 0.2513], ["F", "16m", 0.228, 0.228, 0.3682]], "relaxed_in": "r²SCAN+U (U = 1 eV on Cr)", "starting_structure": "a calculated one, made by putting other elements into a structure from the Materials Project or the Crystallography Open Database and relaxing it with the learned potential PET-OMat"}, "values": {"filled_shells": {"Tl 6s": {"electrons_per_atom": 2.0, "centre_eV": -2.42, "lower_mark_eV": -4.7, "upper_mark_eV": -1.6}, "Tl 6p": {"electrons_per_atom": 0.3, "centre_eV": -3.66, "lower_mark_eV": -4.9, "upper_mark_eV": -1.7}, "Ba 5p": {"electrons_per_atom": 5.9, "centre_eV": -10.49, "lower_mark_eV": -10.7, "upper_mark_eV": -9.3}, "Cr 3d": {"electrons_per_atom": 3.9, "centre_eV": -1.98, "lower_mark_eV": -4.9, "upper_mark_eV": 0.0}, "F 2p": {"electrons_per_atom": 5.7, "centre_eV": -3.47, "lower_mark_eV": -4.9, "upper_mark_eV": -2.4}}, "shares_within_0.3_eV_of_the_valence_band_top_percent": {"Cr 3d": 70, "F 2p": 26, "Ba 5d": 1, "the rest": 3}, "shares_within_0.3_eV_of_the_conduction_band_bottom_percent": {"Cr 3d": 73, "F 2p": 17, "Tl 6p": 2, "Ba 5d": 1, "the rest": 7}, "shares_of_the_highest_filled_state_percent": {"Cr 3d": 70, "F 2p": 27, "Ba 5d": 1, "the rest": 2}, "shares_of_the_lowest_empty_state_percent": {"Cr 3d": 75, "F 2p": 14, "Ba 5d": 2, "Tl 6p": 1, "the rest": 9}}, "ground_state": {"method": "r²SCAN+U", "program": "our DFT code", "energy_above_hull_meV_per_atom": 10, "magnetic_order": "antiferromagnetic"}, "notes_on_the_results": {"notes": ["The highest energy at which Ba 5p holds most of the states is −10.26 eV, and the next band begins 0.90 eV above that."]}, "run_times": {"this_property": ["Our DFT code, r²SCAN+U single point with density of states, 2 runs (16 atoms, 5×5×5 k-mesh, 10×10×10 k-mesh for the density of states, spin-polarised): 92 s each on 16 vCPUs (Intel Xeon).", "Of these, the runs added for the analysis of the shells (methods run: r²SCAN+U) used 25 vCPU-minutes.", "Of these, the runs added for the analysis of the band edges (methods run: r²SCAN+U) used 25 vCPU-minutes.", "A calculation may also rest on runs that weren't added for it."]}}